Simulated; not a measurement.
{"property": "migration barrier, by several methods", "host": "ZnSe", "host_structure": "zinc-blende", "defect": "interstitial Sn", "charge": 0, "unpaired_electrons": 0, "definition": "The highest point of the lowest path that was found on which the guest can travel without end in at least one direction, counted from the defect's lowest form (a form is a relaxed local minimum), at a fixed charge and spin. As for diffusion in equilibrium, the path needn't pass through that form, though a guest that starts there has to get out of it first. The guest may take a host atom's site while that atom stays beside it (within 3.3 Å for the lowest form, unless the path has a lower one, and about 4.7 Å on the way, or 0.3 Å more in the larger cell). It leaves out the energy to form the defect, and any trapping at others. That path is r²SCAN's, for travel in all three dimensions. A rough first look in r²SCAN tried the charges +4, +2 and 0. This one was taken as the lowest of those over part of the gap. It needn't be the stable one at a given Fermi level.", "in_every_method": "The structures are r²SCAN's, in fixed supercells on the host's r²SCAN lattice, and the other methods' values are at those. A method shares the doubts of those that it builds on. There is no zero-point, thermal or spin–orbit term, and the two functionals have no added dispersion term. The values are for supercells with no spin polarisation, and a state with opposite moments on two parts of the defect can be lower.", "check_against_measurements": "Only the two functionals were set against measurements of anything like this defect. The search can miss a lower form or path, which no later method would mend, and a measured barrier can include trapping or be along a harder direction.", "methods": [{"method": "r²SCAN", "program": "dft", "how": "Plane-wave PAW DFT, on the host's r²SCAN lattice, with the supercell fixed and all atoms free. Forms were relaxed from many starts and joined by climbing-image elastic bands, in r²SCAN at 420 eV, in 64 sites with 2×2×2 k-points. The search then went on from its low forms and hops in 128 sites with one mean-value k-point. In all it took 86 relaxations and 53 bands in r²SCAN. r²SCAN's barrier is from single points on the deciding structures, at 520 eV with 2×2×2 k-points. Those runs were made earlier, and aren't among the times below.", "known_error": "It missed 10 loosely measured barriers of interstitials, most in nitrides, by 0.43 eV on average (at worst 1.15 too low).", "barrier_eV": 0.37}, {"method": "HSE06", "program": "dft", "how": "r²SCAN's value, plus the change from r²SCAN to HSE06 in self-consistent single points, in 64 sites at 520 eV with 2×2×2 k-points.", "known_error": "With its own structures it did about as well as r²SCAN on those.", "barrier_eV": 0.48}, {"method": "RPA+ on r²SCAN's orbitals", "program": "dft", "how": "r²SCAN's value, plus the change from r²SCAN to exact exchange with random-phase correlation and a local short-range correction, evaluated once on r²SCAN's orbitals. That is for the whole cell of 64 sites at 500 eV, without the cores' correlation, at the one k-point (½, ½, 0).", "known_error": "It wasn't checked on this sort of defect, and was no nearer than r²SCAN to other guests' measured barriers. Another k-point moved its change by up to 0.24 eV in a test with a small gap, and by 0.03 or less in four others.", "barrier_eV": 0.52, "each_run_with_its_scf": ["89.3 minutes on 32 vCPUs, with 26 GiB", "61.8 minutes on 32 vCPUs, with 26 GiB"]}, {"method": "RPA+ on HSE06's orbitals", "program": "dft", "how": "HSE06's value, plus the change from HSE06 to exact exchange with random-phase correlation and a local short-range correction, evaluated once on HSE06's orbitals. That is for the whole cell of 64 sites at 500 eV, without the cores' correlation, at the one k-point (½, ½, 0).", "known_error": "It wasn't checked on this sort of defect, and was no nearer than r²SCAN to other guests' measured barriers. Other k-points moved its change by up to 0.05 eV in five hops in Si and Ge.", "barrier_eV": 0.53, "each_run_with_its_scf": ["41.0 minutes on 32 vCPUs, with 33 GiB", "51.4 minutes on 32 vCPUs, with 33 GiB"]}, {"method": "CCSD(T) embedded in RPA+", "program": "dft", "how": "The value in RPA+ on HSE06's orbitals, plus the change when coupled cluster with singles, doubles and perturbative triples replaces it for a region around the defect, in the same cell and at the same k-point. It keeps about 8 to 11 virtual natural orbitals for each occupied one, with an MP2 correction for more. The rest of the crystal stays in RPA+.", "known_error": "It wasn't checked on this sort of defect, and was no nearer than r²SCAN to other guests' measured barriers. A larger region or more virtual orbitals moved it by up to 0.03 eV in five simple closed-shell hops.", "why_null": "It wasn't run, since a region of whole shells, with all the nearest neighbours of the atoms that change, would have over about 48 occupied orbitals, the limit that was set for these machines' memory.", "barrier_eV": null}], "structures": {"about": "r²SCAN's places in the smaller cell, in Å, of the atoms near the change, at the minimum and then at the saddle, where like atoms are paired by nearness. The saddle needn't lie beside the minimum, so the arrows needn't show a single hop, and an atom's periodic image may be nearer to the guest than the place that is shown.", "unit_cell_ang": [[5.666, 0.0, 0.0], [0.0, 5.666, 0.0], [0.0, 0.0, 5.666]], "supercell_ang": [[0.0, -11.332, 0.0], [-11.332, 0.0, 0.0], [0.0, 0.0, -11.332]], "atoms": ["Sn 0.00 0.00 0.00 → 0.61 0.60 0.13", "Zn 1.40 1.40 1.41 → 2.35 2.32 -0.70", "Se 2.70 2.69 2.72 → 2.17 2.15 2.29", "Zn 3.77 0.74 3.78 → 3.60 0.76 3.65", "Zn 0.75 3.76 3.78 → 0.78 3.58 3.65", "Zn 3.77 3.76 0.77 → 3.66 3.65 1.05", "Zn 3.69 0.80 -2.09 → 3.74 0.69 -2.17", "Zn 0.82 3.67 -2.09 → 0.71 3.72 -2.16", "Se 5.04 2.21 -0.61 → 5.07 2.21 -0.60", "Se 2.22 5.03 -0.61 → 2.23 5.06 -0.60", "Se -0.92 2.51 -0.90 → -1.06 2.59 -0.95", "Se -0.89 -0.90 2.52 → -0.69 -0.70 2.41", "Se 2.52 -0.92 -0.89 → 2.61 -1.07 -0.95", "Se 2.21 2.20 -3.45 → 2.23 2.21 -3.55", "Zn -2.13 0.76 -2.12 → -2.17 0.79 -2.12", "Zn 0.77 -2.14 -2.11 → 0.81 -2.18 -2.12", "Zn -2.12 -2.14 0.79 → -2.01 -2.03 0.88"]}, "run_times": ["r²SCAN single point, in the DFT code, 2 runs (65 atoms): 29 to 36 s each on 16 vCPUs (AMD EPYC).", "HSE06 single point, in the DFT code, 2 runs (65 atoms): 168 to 172 s each on 16 vCPUs (AMD EPYC).", "RPA+ single point on r²SCAN's orbitals, in the DFT code, 2 runs (65 atoms): 3,710 to 5,362 s each on 32 vCPUs (Intel Xeon).", "RPA+ single point on HSE06's orbitals, in the DFT code, 2 runs (65 atoms): 2,460 to 3,084 s each on 32 vCPUs (AMD EPYC, Intel Xeon)."]}